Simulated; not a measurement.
{"formula": "Rb3AuGe4", "space_group": "Pmmn", "property": "point defect", "of": {"defect": "In on Ge's site", "site": ["Ge", "4e", 0.25, 0.6404, 0.1724]}, "method": {"name": "HSE06 supercell at one k-point, with the atoms held where r²SCAN left them after a search in PBEsol, and corrected for its size", "program": "VASP 6.6.1, with our DFT code for the band gap and the permittivities, and pydefect 0.10.1 for the correction"}, "notes": ["Charges from +1 to −1 were calculated, in a supercell of 64 atoms whose images lie 13.9 Å apart. There, at one mean-value k-point, away from Γ, VASP relaxed nine defect structures with PBEsol, and then, with r²SCAN, the best at each charge that the defect held. A relaxation stops, often at its first step in the second functional, once it is predicted to gain under 4 meV more in the first or 8 meV in the second, and that gain is counted. One that runs out of steps may have up to 50 meV left. The size correction (after Kumagai and Oba) uses a static permittivity of 9.1 to 16.0 by axis. Of two sites it is on the one that is lowest at a charge of −1, by 0.17 eV in PBEsol. Its other charges were started only there, and on another site its levels may differ.", "Only the nearest neighbours are listed, so longer bonds may be left out.", "The remaining notes are on the crystal's structure and ground state.", "In an intermetallic compound, boride, carbide or silicide of a transition metal, the gap in r²SCAN can be too wide as well as too narrow."], "caution": "Some of these results are doubtful; see the notes after them.", "structure": {"origin_choice": 2, "cell": {"a": 6.943, "b": 12.505, "c": 6.136}, "sites": [["Rb", "2a", 0.25, 0.25, 0.0705], ["Rb", "4e", 0.25, 0.0149, 0.6661], ["Au", "2b", 0.25, 0.75, 0.8096], ["Ge", "4e", 0.25, 0.6404, 0.1724], ["Ge", "4f", 0.5543, 0.25, 0.5576]], "relaxed_in": "r²SCAN", "starting_structure": "a measured one from the Crystallography Open Database"}, "values": {"host_band_gap_eV": 1.32, "stable_charges": null, "transition_levels": null}, "ground_state": {"method": "r²SCAN", "program": "our DFT code", "energy_above_hull_meV_per_atom": 0, "magnetic_order": "none"}, "notes_on_the_results": {"notes": ["VASP then ran HSE06 on two of the defect's structures and on the perfect cell, with the atoms held. Those are the states that were stable in r²SCAN or might become so, and the hybrid hasn't tested any other charge. The valence-band top is the perfect cell's highest level, moved by r²SCAN's step from its k-point to the true top, and the gap of 1.3 eV is HSE06's by our DFT code. These values leave out spin–orbit coupling, which narrows the ground state's gap by 0.09 eV.", "A charge of +1 isn't counted, since its last carriers are probably the band's own, which only so small a cell holds near the defect.", "As the Fermi level rises through the gap, the defect's charge seems to go from +1 to −1. (+1/−1) isn't settled: at a charge of 0, the search for a trapped hole found only one that is spread over many atoms, whose depth this method can't give. The charge of +1 may not be stable at all, since the state at a charge of 0 may lie lower.", "Counting from the valence-band top, the study from r²SCAN's energies, in the same gap, has (+1/−1) unsettled at 0.20 eV. Not all of that study's levels are settled.", "At a charge of −1, it has 3 Ge at 2.79 to 3.02 Å and 1 Au at 2.80 Å, where Ge had 3 Ge at 2.54 to 2.74 Å and 1 Au at 2.61 Å, and lies 0.3 Å off the site. At a charge of +1, it has 1 Au at 2.77 Å and 3 Ge at 2.80 to 3.16 Å, where Ge had 3 Ge at 2.54 to 2.74 Å and 1 Au at 2.61 Å, and lies 0.5 Å off the site.", "At a charge of +1 a carrier has a wide orbital, which in so small a cell gains up to 0.06 eV too much by exchange with itself, so it may be bound that much less.", "These further numbers aren't settled. By HSE06's own states, at +1 and −1, (+1/−1) lies 0.33 eV above the valence-band top. The energy of so spread a hole depends on the cell. At its one k-point, the perfect crystal's highest filled level lies 0.04 eV below the valence-band top, and the hole gains up to 0.06 eV by exchange with itself."], "on_the_method": {"known_error": "Only two deep acceptors' levels were checked, which were 0.06 and 0.13 eV deeper than measured."}}, "run_times": {"this_property": ["Our DFT code, r²SCAN single point (16 atoms, 18 k-points): 15 s on 4 vCPUs (AMD EPYC).", "Our DFT code, HSE06 single point with band energies (16 atoms, 32 k-points, bands at 5 k-points): 3.3 min on 32 vCPUs (AMD EPYC).", "Our DFT code, r²SCAN single point with band energies (16 atoms, 75 k-points, bands at 4 k-points): 29 s on 4 vCPUs (AMD EPYC).", "Our DFT code, r²SCAN DFPT Γ-point phonons, permittivity and Born charges with their ground state (16 atoms, 48 k-points, 168-point k-mesh for the density and further k-points of its own for the field's response): 4.0 min on 16 vCPUs (AMD EPYC).", "pydefect, finite-size charge corrections, 11 runs: 2 to 3 s each on 4 vCPUs, summing to 24 s.", "Its runs, timed or not, include those on the perfect crystal, and the semilocal search for the defect's structures."]}}